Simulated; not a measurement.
{"formula": "Mg2ZrGa", "space_group": "P4/mmm", "property": "plasma frequency and Fermi velocity", "method": {"name": "r²SCAN", "program": "The DFT code and BoltzTraP2 26.3.1", "known_error": "In our tests on 28 metals, its plasma frequencies missed the measured ones by 13% in the median and were mostly too high, most of all in the magnets Fe and FeSn, at 1.7 and 2.6 times the measured."}, "notes": ["BoltzTraP2 interpolated the bands from 231 irreducible k-points. The sums over the Fermi surface are at 300 K, without spin–orbit coupling. The plasma frequency is Drude's, unscreened. All electrons are taken to have one mean free path λ, which isn't calculated. Correlations that make electrons heavier are left out."], "values": {"plasma_frequency_eV": 4.33, "rms_fermi_velocity_1e5_m_per_s": 5.76, "resistivity_times_mean_free_path_1e-16_ohm_m2": 16.6, "lowest_plasma_frequency_eV": 3.83, "highest_plasma_frequency_eV": 4.56, "resistivity_times_mean_free_path_along_best_axis_1e-16_ohm_m2": 15.2, "resistivity_times_mean_free_path_along_worst_axis_1e-16_ohm_m2": 20.4}, "structure": {"cell": {"a": 4.165, "c": 4.484}, "sites": [["Mg", "2e", 0, 0.5, 0.5], ["Zr", "1a", 0, 0, 0], ["Ga", "1c", 0.5, 0.5, 0]], "relaxed_in": "r²SCAN", "starting_structure": "a calculated one from the Alexandria database"}, "ground_state": {"method": "r²SCAN", "program": "dft", "energy_above_hull_meV_per_atom": 72, "magnetic_order": "none"}, "notes_on_the_results": {"notes": ["The plasma frequency is 4.56 eV in the ab plane and 3.83 along c, with a root mean square of 4.33. On their own k-mesh, these sums have 0.42 states per eV and atom at the Fermi level.", "The resistivity times λ is 15.2 × 10⁻¹⁶ Ω m² in the ab plane and 20.4 along c, with a harmonic mean of 16.6."]}, "run_times": {"this_property": ["r²SCAN single point with band energies, 3 runs (4 atoms, 588 k-points): from 6 s (bands at 100 k-points) to 8 s (bands at 320 k-points) on 4 vCPUs (AMD EPYC), summing to 21 s.", "BoltzTraP2, band interpolation and Boltzmann transport, 2 runs (4 atoms, 4 bands): 6 s (100 irreducible k-points) and 6 s (231 irreducible k-points) on 4 vCPUs (AMD EPYC).", "Together these used 2.2 vCPU-minutes."]}}